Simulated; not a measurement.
{"material": "amorphous Zn₄₇In₂₉Sn₁₇Ga₇ oxide", "family": "amorphous oxide semiconductors", "design": {"base": "Zn", "second": "Sn", "second_percent": 17, "third": "Ga", "third_percent": 7, "fourth": "In", "fourth_percent": 29}, "nominal_atomic_percent": {"Ga": 2.98, "In": 12.34, "O": 57.45, "Sn": 7.23, "Zn": 20.0}, "method": "One cell of this glass, which learned potentials quenched from the melt and DFT then relaxed. One cell's values scatter about the glass's. Springs kept the hot anions from pairing. So fast a quench leaves more disorder than a real glass has, and the composition may really crystallise or unmix. VASP then calculated the cells in r²SCAN+rVV10 at one k-point, without spin. A cell counts as relaxed if no force is over 0.15 eV/Å. A learned potential proposes how the ions follow a strain or a field, and directions in which it slides are pinned. That can leave one cell's modulus a fifth too high. The moduli are Voigt's averages, an upper bound. Neighbours are counted within 1.32 times the cation's usual distance to its three nearest anions, and their means are over the cations. The mean bond length averages each kind of bond's median. The formation energy is from the elements' crystals and molecules, whose runs had their own cutoff and k-meshes, with no correction. The electrons' responses are plain r²SCAN's. The spectrum is of independent electrons on a finer mesh, with the empty bands raised by HSE06's shift. Tauc's line is fitted where α is 30,000 to 200,000 per cm, and no gap is given where it ends well below the cells' lowest transitions. The index is at 633 nm, from ε∞ in a finite field, with that spectrum's dispersion.", "check_against_measurements": {"summary": "Against measurements on dense films and bulk glasses of oxides and oxynitrides, this method's mean error, and its root-mean-square error in a change, were: density 1% low and 5% (45 cases); Young's modulus 18% low and 21% (29 cases); index 1% high and 3% (34 cases); dielectric constant κ 3% low and 37% (76 cases); Tauc gap 13% low and 23% (31 cases, and 1 with no value). Over amorphous materials of all sorts, they were 1% high and 2% for 50 bond lengths, and 1% high and 13% for 53 coordination numbers. No formation energy or thermal conductivity was compared.", "properties": {"density": {"bar": "met", "least_change_taken_as_resolved": "12%"}, "Young's modulus": {"bar": "missed, with an error in a change of 21% (23% among films), against a bar of 11% and 64% for predicting no change", "least_change_taken_as_resolved": "26%"}, "refractive index": {"bar": "missed, with an error in a change of 4.1% among films, against a bar of 3.5% and 19% for predicting no change", "least_change_taken_as_resolved": "7%"}, "dielectric constant κ": {"bar": "missed, with an error in a change of 37% (45% among films), against a bar of 15% and 90% for predicting no change", "least_change_taken_as_resolved": "57%"}, "mean bond length": {"bar": "missed, with an error in a change of 2.7% among films, against a bar of 2% and 22% for predicting no change", "least_change_taken_as_resolved": "4%"}, "mean coordination number": {"bar": "missed, with an error in a change of 13% (15% among films), against a bar of 10% and 69% for predicting no change", "least_change_taken_as_resolved": "17%"}}}, "atoms_in_the_cell": {"Ga": 3, "In": 13, "O": 59, "Sn": 7, "Zn": 21}, "density_g_per_cm3": 6.322, "youngs_modulus_gpa": 117.425, "mean_coordination": 5.091, "mean_bond_length_angstrom": 2.061, "formation_energy_ev_per_atom": -1.718, "bulk_modulus_gpa": 130.574, "shear_modulus_gpa": 43.487, "failures": [], "structure_from_the_learned_potential": {"cubic_cell_side_angstrom": 10.857, "positions_angstrom": {"Ga": [[6.146, 2.182, 9.164], [1.809, 10.716, 5.537], [5.21, 10.27, 10.308]], "In": [[1.386, 3.079, 6.401], [2.708, 2.482, 2.832], [9.676, 8.593, 8.528], [0.442, 5.437, 3.026], [8.137, 5.819, 3.32], [9.563, 5.776, 0.131], [3.955, 7.272, 9.624], [4.204, 4.572, 7.675], [4.335, 1.523, 6.197], [2.657, 1.75, 8.963], [9.593, 8.742, 1.475], [7.123, 6.146, 8.033], [4.21, 10.672, 2.836]], "O": [[2.378, 1.009, 7.058], [8.951, 9.203, 3.394], [9.748, 4.573, 4.168], [0.867, 9.894, 4.073], [0.22, 9.834, 6.615], [6.878, 4.557, 4.364], [8.656, 10.212, 5.811], [5.931, 2.222, 4.926], [10.09, 7.746, 10.46], [10.455, 2.467, 7.703], [5.744, 3.179, 10.657], [2.245, 9.028, 9.809], [6.336, 10.317, 3.756], [3.726, 6.493, 4.935], [0.788, 9.276, 1.443], [0.717, 7.25, 4.507], [0.428, 7.438, 7.9], [4.602, 2.423, 8.165], [7.441, 2.7, 7.991], [3.439, 3.501, 5.94], [9.567, 6.657, 2.047], [5.323, 5.719, 9.127], [8.938, 2.375, 10.411], [10.434, 4.169, 1.279], [1.601, 3.85, 3.918], [4.751, 6.49, 0.719], [2.705, 9.112, 6.191], [7.971, 5.145, 9.829], [9.476, 10.653, 8.568], [5.072, 8.928, 9.081], [2.164, 6.193, 10.24], [8.694, 4.902, 7.177], [7.732, 8.08, 8.219], [4.341, 4.267, 2.848], [2.615, 3.493, 0.873], [10.688, 4.644, 9.529], [8.6, 1.991, 5.573], [2.328, 0.599, 1.97], [5.446, 9.734, 1.224], [3.215, 0.766, 4.533], [6.573, 0.496, 9.728], [2.268, 3.801, 8.431], [3.012, 6.474, 7.694], [3.753, 8.701, 3.248], [7.493, 1.797, 2.563], [0.419, 1.455, 5.371], [8.542, 10.348, 0.803], [3.803, 0.641, 10.388], [0.829, 5.134, 6.52], [6.494, 7.128, 3.282], [5.952, 5.089, 6.652], [4.758, 1.775, 2.295], [7.499, 4.344, 1.738], [5.979, 8.11, 5.859], [8.902, 7.237, 5.264], [1.072, 1.407, 10.222], [10.295, 1.767, 2.54], [5.898, 0.109, 6.66], [1.8, 6.579, 1.97]], "Sn": [[9.894, 0.726, 6.814], [9.089, 3.593, 8.709], [6.058, 3.212, 3.062], [7.154, 0.607, 5.179], [8.897, 2.791, 1.5], [1.291, 5.64, 8.485], [10.189, 8.795, 4.944]], "Zn": [[8.507, 0.463, 10.037], [1.871, 8.93, 7.924], [6.126, 5.055, 0.013], [3.341, 4.74, 4.444], [0.494, 0.175, 2.543], [4.203, 2.343, 0.485], [1.269, 7.758, 0.183], [6.236, 9.202, 7.497], [7.284, 3.635, 6.123], [5.695, 6.193, 5.03], [0.834, 3.176, 0.064], [7.144, 10.696, 2.007], [5.139, 7.814, 2.064], [1.837, 8.277, 3.061], [2.078, 6.92, 5.917], [4.221, 8.47, 5.187], [3.19, 5.365, 1.207], [10.045, 2.606, 4.284], [1.93, 10.654, 0.138], [7.277, 8.54, 4.419], [9.924, 5.69, 5.896]]}}, "structure_relaxed_by_dft": {"cubic_cell_side_angstrom": 10.84, "positions_angstrom": {"Ga": [[6.144, 2.176, 9.147], [1.804, 10.698, 5.528], [5.194, 10.243, 10.288]], "In": [[1.383, 3.076, 6.378], [2.686, 2.472, 2.824], [9.692, 8.591, 8.499], [0.436, 5.431, 3.024], [8.124, 5.826, 3.322], [9.546, 5.778, 0.128], [3.955, 7.252, 9.612], [4.202, 4.562, 7.663], [4.331, 1.522, 6.194], [2.634, 1.748, 8.954], [9.583, 8.733, 1.464], [7.107, 6.159, 8.007], [4.206, 10.657, 2.837]], "O": [[2.367, 1.003, 7.05], [8.939, 9.202, 3.381], [9.721, 4.564, 4.154], [0.859, 9.869, 4.067], [0.205, 9.804, 6.616], [6.865, 4.551, 4.349], [8.635, 10.2, 5.8], [5.912, 2.226, 4.915], [10.084, 7.745, 10.436], [10.447, 2.473, 7.687], [5.757, 3.168, 10.654], [2.259, 8.992, 9.805], [6.313, 10.302, 3.754], [3.711, 6.489, 4.924], [0.794, 9.261, 1.44], [0.697, 7.225, 4.495], [0.445, 7.416, 7.876], [4.59, 2.418, 8.159], [7.447, 2.678, 7.969], [3.433, 3.494, 5.926], [9.553, 6.659, 2.044], [5.318, 5.707, 9.11], [8.919, 2.386, 10.392], [10.416, 4.175, 1.286], [1.581, 3.834, 3.92], [4.75, 6.481, 0.714], [2.698, 9.094, 6.18], [7.96, 5.149, 9.806], [9.462, 10.647, 8.554], [5.066, 8.903, 9.054], [2.17, 6.16, 10.232], [8.681, 4.908, 7.165], [7.744, 8.082, 8.211], [4.324, 4.279, 2.835], [2.607, 3.469, 0.869], [10.674, 4.641, 9.517], [8.588, 1.994, 5.558], [2.322, 0.587, 1.979], [5.433, 9.72, 1.228], [3.213, 0.769, 4.528], [6.565, 0.484, 9.71], [2.265, 3.789, 8.416], [3.018, 6.465, 7.686], [3.743, 8.691, 3.25], [7.487, 1.799, 2.57], [0.414, 1.442, 5.359], [8.539, 10.344, 0.808], [3.782, 0.632, 10.363], [0.829, 5.12, 6.507], [6.482, 7.125, 3.277], [5.946, 5.073, 6.639], [4.747, 1.779, 2.296], [7.48, 4.349, 1.732], [5.972, 8.084, 5.872], [8.87, 7.215, 5.238], [1.051, 1.392, 10.21], [10.286, 1.77, 2.52], [5.897, 0.119, 6.651], [1.8, 6.564, 1.97]], "Sn": [[9.876, 0.731, 6.804], [9.078, 3.6, 8.692], [6.041, 3.217, 3.051], [7.142, 0.617, 5.159], [8.877, 2.798, 1.495], [1.294, 5.624, 8.475], [10.163, 8.778, 4.939]], "Zn": [[8.499, 0.471, 10.025], [1.905, 8.905, 7.921], [6.126, 5.055, 0.019], [3.326, 4.735, 4.435], [0.478, 0.169, 2.542], [4.202, 2.324, 0.473], [1.275, 7.723, 0.197], [6.252, 9.208, 7.492], [7.276, 3.629, 6.104], [5.679, 6.177, 5.019], [0.82, 3.166, 0.072], [7.132, 10.679, 2.004], [5.12, 7.799, 2.068], [1.838, 8.264, 3.068], [2.057, 6.899, 5.912], [4.222, 8.456, 5.187], [3.197, 5.342, 1.213], [10.034, 2.606, 4.268], [1.918, 10.622, 0.153], [7.26, 8.534, 4.421], [9.911, 5.677, 5.883]]}}, "run_times": ["melt and quench on the learned potential PET-MAD-S 1.6 (with VASP's single points, to correct its pressure), 6 runs (99 to 103 atoms): 3,035 to 4,622 s each on 16 vCPUs (AMD EPYC).", "r²SCAN+rVV10 relaxation in VASP, 6 runs (99 to 103 atoms): 543 to 6,448 s each on 16 vCPUs (AMD EPYC, Intel Xeon).", "r²SCAN response to a field in VASP, 4 runs (99 to 101 atoms): 2,911 to 4,769 s each on 16 vCPUs (AMD EPYC).", "r²SCAN+rVV10 force constants in VASP, 4 runs (99 to 101 atoms): 1,404 to 2,015 s each on 16 vCPUs (AMD EPYC, Intel Xeon).", "r²SCAN+rVV10 elastic constants in VASP, 6 runs (99 to 103 atoms): 2,431 to 3,693 s each on 16 vCPUs (AMD EPYC, Intel Xeon).", "HSE06 levels in VASP, 4 runs (99 to 101 atoms): 234 to 547 s each on 16 vCPUs (AMD EPYC, Intel Xeon).", "r²SCAN optical spectrum in VASP, 4 runs (99 to 101 atoms): 1,572 to 3,394 s each on 16 vCPUs (AMD EPYC)."]}